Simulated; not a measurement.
{"title": "A matched pair for the selective deposition of Ru: Ru(acac)₂(CO)₂, with no inhibitor, on TaN(100) and on SiO₂", "precursor": "Ru(acac)₂(CO)₂ [bis(acetylacetonato)dicarbonylruthenium]", "co-reactant": "H₂ [hydrogen]", "series": ["Selective deposition: Ru(acac)₂(CO)₂ [bis(acetylacetonato)dicarbonylruthenium], with no inhibitor, on two surfaces. The first is each member in turn, and the second is amorphous SiO₂ with 4.1 OH per nm²", "Selective deposition: each precursor, with no inhibitor, on two surfaces. The first is bare cubic TaN(100), distorted, and the second is amorphous SiO₂ with 4.1 OH per nm²"], "method": "Plane-wave PAW DFT, on periodic slabs. Learned potentials quenched any glass and proposed the poses and paths, and r²SCAN+rVV10 refined the lowest, so it gives the structures, bond lengths and charges. The other functionals' energies are single points on those structures, with hybrids only where the slab has a gap. A lower pose or path may exist, and only a few sorts of first reaction were searched.", "known_errors": "Such calculations failed our test of whether they predict a measured selectivity. A kinetic rule, which we fixed beforehand, turned their energies into a call of growth on one surface, on the other, or with no selectivity. It was right for 22 of 50 published cases (44%), where always saying “no selectivity” is right for 25. Of the 25 selective cases it got 6 and had 3 backwards, and it called 9 of the other 25 selective. Where all the functionals agreed it was right for 19 of 38. On 24 further cases it got 11, as does that same guess. This tests the slabs, the energies and that rule together, and says nothing of any one energy's accuracy. The simpler comparisons of rates that are given here weren't tested themselves, and neither they nor the methods' agreement should be read as a forecast of whether or where a film grows. Each surface is one small, ideal patch, which is taken to stay as it is. A rate is that of the most reactive site that was found, however scarce, so a face with few such sites can seem as reactive as one with many. Steps, grain boundaries, dirt, later reactions, the precursor's decomposition in the gas and the growth of nuclei are left out, so a ratio of first steps' rates isn't a film's selectivity. This method's transition states missed our check against measurements: r²SCAN+rVV10 put 18 of 19, mostly of small molecules on silicon and metals, lower against the gas than experiments do, and was off by 0.38 eV on average (76% of their mean size, or 3.7 decades in a rate at 250 °C), and rev-vdW-DF2 by 0.30 eV (59%). A second check judged r²SCAN+rVV10's mean errors by pass marks that we fixed beforehand. Its measurements are mostly of small molecules, and its desorptions mostly of weakly bound ones, near 200 K. The 55 free-energy barriers to desorption from metals were 22% off, mostly too high, which passes, but is no better than guessing one value for all (rev-vdW-DF2 was 30% off, mostly too low, and misses). Without Au and Ag r²SCAN+rVV10's error is 32%, which would miss. The 31 on bare oxides and graphite were 18% off, which passes (rev-vdW-DF2 was 29% off, and misses). The 20 prefactors of desorption were 1.5 decades off, mostly too high, which only just passes, but is no better than guessing one value for all. The 16 free-energy barriers to a first reaction on metals were 26% off, mostly too low, which misses (rev-vdW-DF2 was 26% off, mostly too low, and misses). The 14 free-energy barriers to a layer's decomposition on metals were 51% off, mostly too high, which misses, and is no better than guessing one value for all (rev-vdW-DF2 was 50% off, and misses). The worst was four times too high, in a perfect layer that left its fragments no free site, and 3 more layers gave no value. The 10 chances that a precursor reacts at a collision were 4.2 decades off, too high in 8, which misses, and is no better than guessing one value for all (rev-vdW-DF2 was 4.0 decades off, too high in 8, and misses). About half of those references are our estimates from the dose that saturates a face, whereas the calculation is for its best site. The 12 chances that H₂ or CH₄ reacts at a collision with a metal were 1.6 decades off, too high in 12, which passes (rev-vdW-DF2 was 1.0 decades off, too high in 10, and passes). The 43 full layers' densities were 27% off, which misses. On metals the outcome was right for 42 of 43 molecules that react on heating, and 18 of 27 that leave whole, which misses. Another 5 of its slowest cases hadn't ended. No rate was checked for a precursor of Mo, Ru or Hf, on a native oxide, or for any precursor on a layer. The TaN(100) slab isn't in its lowest form. The values here count from the slab as it was prepared, unless they say otherwise. We didn't test whether a state has taken a lower form. Our TaN(100) has only three planes, which may be too few. The SiO₂ slab isn't in its lowest form. The values here count from the slab as it was prepared, unless they say otherwise.", "definitions": "Energies are electronic ones, in eV, with no zero-point term. A binding energy, a top and a reaction energy count from the surface and the molecule apart, and are negative where they lie lower. A reaction's top is its highest saddle, or what stands in for one, and its products may lie higher still. Its barrier is that top above the whole molecule's bound state, as it's given. No barrier was searched between that state and the gas or a path's start, so the desorption barrier is taken as the binding's size. A reaction's values are those of the site where its path was followed, and its product may lie lower at another. A table of the fastest reaction's rates takes each method's own fastest at each temperature. A star marks what is bound to the surface, and ·H a molecule or ligand that has taken up a hydrogen.", "rates": {"about": "Rates are by transition-state theory, from each named method's energies on r²SCAN+rVV10's structures, with a value for each temperature. The spread is the range of the methods' logarithms. rev-vdW-DF2 and optB88-vdW are close kin, so their agreement shows little. Gases are ideal, with their translation, rigid rotation, symmetry number and spin. Calculated vibrations are r²SCAN+rVV10's harmonic ones, of the whole molecule and of the surface's light atoms that it engages. A small imaginary one counts as real, and any under 50 cm⁻¹ is raised to that. Estimated vibrations come from a rule of ours, which turns a gas's rigid motions into soft vibrations and is fitted to calculated ones, so their prefactors are only typical ones. On 919 calculated states, most of them outside that fit, it misses the free energy's thermal part by 12% on average (about 13-fold in a rate at 280 °C), and by far more with bulky ligands, so it's shifted to match a like calculated state where there is one. Every site is taken to cover 0.2 nm², to match the calculated one, to ignore its neighbours and to trap each molecule that strikes it while it's empty. Desorption follows from that by detailed balance. “At once” marks a constant over kT/h, about 10¹³ s⁻¹, where this theory fails and no spread is given. A reaction's rate is how fast an unreacted site is converted for good, if that were its only reaction. A product can fall back until its by-product leaves, or until a further step uses it up, which is assumed to take a second. Only the time that a site spends unreacted is counted, so a rate can exceed that step's. An H atom that splits off an arriving molecule on a metal is assumed not to return. The rate includes the wait for a molecule, so it can't exceed the collisions, and methods that all reach that limit may still differ on the barrier. Tunnelling, other conformers and a weakly bound molecule's free gliding are left out, so the spread isn't the whole error. These are single steps on an ideal face, and not rates of growth.", "celsius": [150, 250, 350], "pressures_Pa": {"precursor": 10, "co-reactant": 100}}, "surfaces": {"TaN(100)": {"is": "bare cubic TaN(100), distorted", "note": "Real cubic TaN has vacancies. This perfect, thin slab distorts, which lifts one top N in four and lowers the energy by about 0.17 eV for each top Ta. That pattern is this cell's, not a measured one, and an adsorbate can change it.", "work_function_eV": {"r²SCAN+rVV10": 3.34}}, "SiO₂": {"is": "amorphous SiO₂ with 4.1 OH per nm²", "note": "This is one patch of 1.5 nm² of one glass, whose sites differ from each other and from other patches'. It has strained small rings, and hollows about 5 Å deep.", "slab's_band_edges_from_the_vacuum_eV": {"r²SCAN+rVV10": {"highest_filled": -8.15, "lowest_empty": -1.93}, "HSE06-D3(BJ)": {"highest_filled": -9.09, "lowest_empty": -1.75}}}}, "precursor_on_the_clean_surfaces": {"TaN(100)": {"cell": "1.54 nm², 96 atoms before the gas, 3×3 k-points and 540 eV", "doubts": ["Some of these results are doubtful; see the notes after them."], "whole_molecule": {"held_by": "4 bonds between its O and the face's Ta and 1 bond between its C and the face's Ta", "shortest_distances_Å": {"its O to the face's Ta": 2.02, "its C to the face's Ta": 2.57}, "its_most_stretched_bond": "Ru–O, by 82%", "bader_charge_of_the_bound_molecule_e": -1.79, "binding_energy_eV": {"rev-vdW-DF2": -4.0, "optB88-vdW": -4.36}, "vibrations": "calculated", "desorption": {"log10_prefactor_per_second_at_250_C": 20.4, "log10_rate_constant_per_second": {"rev-vdW-DF2": [-27.6, -18.4, -12.2], "optB88-vdW": [-31.8, -21.8, -15.1]}}}, "fastest_reaction_by_r²SCAN+rVV10_at_250_C": {"equation": "Ru(acac)₂(CO)₂ → Ru(acac)(CO)₂* + acac*", "doubts": ["Its top is the highest structure on the lowest way through all that DFT's search calculated, and may be no true saddle.", "Some of these results are doubtful; see the notes after them."], "sort": "scission of its Ru–acac bond", "lengths_at_its_top_Å": {"Ru–O, parting": 2.7}, "bader_charge_of_the_gas's_atoms_at_its_end_e": -2.55, "barrier_eV": {"rev-vdW-DF2": 0.05, "optB88-vdW": 0.01}, "top_eV": {"r²SCAN+rVV10": -4.71, "rev-vdW-DF2": -3.96, "optB88-vdW": -4.35, "spread": "0.75 eV (16%)"}, "reaction_energy_eV": {"r²SCAN+rVV10": -7.04, "rev-vdW-DF2": -6.13, "optB88-vdW": -6.47, "spread": "0.91 eV (13%)"}, "vibrations": "calculated", "log10_prefactor_per_second_at_250_C": 13.8, "notes_on_the_results": {"doubts": ["An approximate top stands in for its transition state, so its rate is rough."]}}, "log10_rate_of_the_fastest_reaction_per_site_per_second": {"r²SCAN+rVV10": [4.1, 4.1, 4.0], "rev-vdW-DF2": [4.1, 4.1, 4.0], "optB88-vdW": [4.1, 4.1, 4.0], "spread": [0.0, 0.0, 0.0]}, "other_reactions": [{"equation": "Ru(acac)₂(CO)₂ → C₁₂H₁₃O₆Ru* + H*, by C–H scission, with the H going to the face's N", "r²SCAN+rVV10": {"reaction_energy_eV": -4.02}, "notes_on_the_results": {"doubts": ["At 250 °C its product mostly falls back."]}}], "notes_on_the_results": {"doubts": ["The bound molecule has a bond far longer than in the gas (Ru–O, by 82%), so it's only loosely called whole. Its binding, and the barriers that count from it, are those of a molecule that has already opened or partly come apart.", "The single point of the bound molecule has a force of 0.54 eV/Å, where the run that made its structure had 0.03. That run had no spin, and the single point has moments."]}}, "SiO₂": {"cell": "1.45 nm², 101 atoms before the gas, 1×1 k-points and 540 eV", "doubts": ["Some of these results are doubtful; see the notes after them."], "whole_molecule": {"held_by": "2 hydrogen bonds between its O and the face's H", "shortest_distances_Å": {"its O to the face's H": 1.76}, "bader_charge_of_the_bound_molecule_e": 0.08, "binding_energy_eV": {"r²SCAN+rVV10": -1.33, "rev-vdW-DF2": -1.21, "optB88-vdW": -1.55, "HSE06-D3(BJ)": -1.38, "ωB97M-V": -1.39, "spread": "0.34 eV (26%)"}, "vibrations": "calculated", "desorption": {"log10_prefactor_per_second_at_250_C": 20.5, "log10_rate_constant_per_second": {"r²SCAN+rVV10": [5.7, 8.6, 10.5], "rev-vdW-DF2": [7.1, 9.7, 11.4], "optB88-vdW": [3.1, 6.4, 8.7], "HSE06-D3(BJ)": [5.1, 8.1, 10.0], "ωB97M-V": [5.0, 8.0, 10.0], "spread": [4.0, 3.3, 2.7]}}}, "fastest_reaction_by_r²SCAN+rVV10_at_250_C": {"equation": "O–H* + Ru(acac)₂(CO)₂ → O–Ru(acac)(CO)₂* + Hacac", "doubts": ["Its top is the highest structure on the lowest way through all that DFT's search calculated, and may be no true saddle.", "Its rate, and any one energy for its whole equation, let the by-product leave as the product takes its settled form, which has more bonds to the face. No barrier to that was searched for, so the rate is an upper limit.", "Some of these results are doubtful; see the notes after them."], "sort": "exchange of its acac with the face's O–H", "lengths_at_its_top_Å": {"O–H, parting": 1.04, "H–O, forming": 1.41, "Ru–O, forming": 2.68}, "barrier_eV": {"r²SCAN+rVV10": 1.12, "rev-vdW-DF2": 1.08, "optB88-vdW": 1.03, "HSE06-D3(BJ)": 0.98, "ωB97M-V": 1.16, "spread": "0.18 eV (16%)"}, "top_eV": {"r²SCAN+rVV10": -0.21, "rev-vdW-DF2": -0.13, "optB88-vdW": -0.52, "HSE06-D3(BJ)": -0.4, "ωB97M-V": -0.23, "spread": "0.39 eV (186%)"}, "reaction_energy_with_the_by_product_in_the_gas_eV": {"r²SCAN+rVV10": 0.19, "rev-vdW-DF2": 0.26, "optB88-vdW": 0.15, "HSE06-D3(BJ)": 0.15, "ωB97M-V": 0.14, "spread": "0.12 eV (63%)"}, "vibrations": "calculated", "log10_prefactor_per_second_at_250_C": 12.5, "notes_on_the_results": {"doubts": ["An approximate top stands in for its transition state, so its rate is rough.", "On its path the molecule comes near its periodic image, so the values include that contact."]}}, "log10_rate_of_the_fastest_reaction_per_site_per_second": {"r²SCAN+rVV10": [-1.8, -2.2, -2.5], "rev-vdW-DF2": [-2.7, -3.0, -3.1], "optB88-vdW": [0.0, 0.7, 0.0], "HSE06-D3(BJ)": [0.3, -0.4, -1.0], "ωB97M-V": [-1.6, -2.0, -2.4], "spread": [3.0, 3.7, 3.1]}, "other_reactions": [{"equation": "Ru(acac)₂(CO)₂ → Ru(acac)₂(CO)* + CO", "r²SCAN+rVV10": {"top_eV": 0.81, "reaction_energy_with_the_by_product_in_the_gas_eV": 0.46}}], "notes_on_the_results": {"doubts": ["D3's coefficients for Ru switch near these structures, by a step of about 0.09 eV for each such atom, so HSE06-D3(BJ)'s values are less sure."]}}}, "co_reactant_on_the_clean_surface": {"TaN(100)": {"cell": "1.54 nm², 96 atoms before the gas, 3×3 k-points and 510 eV", "doubts": ["Some of these results are doubtful; see the notes after them."], "whole_molecule": {"held_by": "no bond or hydrogen bond, going by distances", "shortest_distances_Å": {"its H to the face's Ta": 2.24}, "bader_charge_of_the_bound_molecule_e": 0.0, "binding_energy_eV": {"r²SCAN+rVV10": -0.19, "rev-vdW-DF2": -0.08, "optB88-vdW": -0.08, "spread": "0.11 eV (58%)"}, "vibrations": "calculated", "desorption": {"log10_rate_constant_per_second": {"r²SCAN+rVV10": ["at once", "at once", "at once"], "rev-vdW-DF2": ["at once", "at once", "at once"], "optB88-vdW": ["at once", "at once", "at once"]}}}, "fastest_reaction_by_r²SCAN+rVV10_at_250_C": {"equation": "H₂ → H* + H*, on the face's metal atoms", "doubts": ["Some of these results are doubtful; see the notes after them."], "sort": "scission of its H–H bond on the face's metal atoms", "lengths_at_its_top_Å": {"H–H, parting": 1.07}, "bader_charge_of_the_gas's_atoms_at_its_end_e": -0.92, "barrier_eV": {"r²SCAN+rVV10": 0.33, "rev-vdW-DF2": 0.38, "optB88-vdW": 0.4, "spread": "0.07 eV (21%)"}, "top_eV": {"r²SCAN+rVV10": 0.13, "rev-vdW-DF2": 0.3, "optB88-vdW": 0.32, "spread": "0.19 eV (146%)"}, "reaction_energy_eV": {"r²SCAN+rVV10": -1.17, "rev-vdW-DF2": -0.83, "optB88-vdW": -0.94, "spread": "0.34 eV (29%)"}, "vibrations": "calculated", "log10_prefactor_per_second_at_250_C": 12.2, "notes_on_the_results": {"doubts": ["By r²SCAN+rVV10 at 250 °C its H could return within a second, so its rate holds only if that H is carried off."]}}, "log10_rate_of_the_fastest_reaction_per_site_per_second": {"r²SCAN+rVV10": [2.4, 2.7, 2.9], "rev-vdW-DF2": [0.4, 1.1, 1.5], "optB88-vdW": [0.2, 0.9, 1.4], "spread": [2.2, 1.8, 1.5]}, "other_reactions": [{"equation": "H₂ → H* + H*, with one H going to the face's N", "r²SCAN+rVV10": {"top_eV": 0.4, "reaction_energy_eV": -0.54}, "notes_on_the_results": {"doubts": ["At 250 °C its product mostly falls back."]}}], "notes_on_the_results": {"doubts": ["The single point of the bound molecule has a force of 0.13 eV/Å, where the run that made its structure had 0.02. That run had no spin, and the single point has moments."]}}}, "co_reactant_on_what_the_precursor_leaves_at_250_C": {"SiO₂": {"the_fragment": "It's the product of O–H* + Ru(acac)₂(CO)₂ → O–Ru(acac)(CO)₂* + Hacac. The fragment is taken as given. By r²SCAN+rVV10 at 250 °C and 10 Pa it forms at 10^-2.2 s⁻¹ for each site. That first reaction has doubts of its own. An atom that is called the face's may be the fragment's.", "cell": "1.45 nm², 119 atoms before the gas, 1×1 k-points and 540 eV", "doubts": ["Some of these results are doubtful; see the notes after them."], "whole_molecule": {"held_by": "2 bonds between its H and the face's Ru", "shortest_distances_Å": {"its H to the face's Ru": 1.74}, "its_most_stretched_bond": "H–H, by 13%", "bader_charge_of_the_bound_molecule_e": 0.06, "binding_energy_eV": {"r²SCAN+rVV10": -0.4, "rev-vdW-DF2": -0.38, "optB88-vdW": -0.48, "HSE06-D3(BJ)": -0.61, "ωB97M-V": -0.5, "spread": "0.23 eV (58%)"}, "vibrations": "calculated"}, "fastest_reaction_by_r²SCAN+rVV10_at_250_C": {"equation": "Ru(acac)(CO)₂* + H₂ → RuH(CO)₂* + Hacac", "doubts": ["Its top is the highest structure on the lowest way through all that DFT's search calculated, and may be no true saddle.", "Some of these results are doubtful; see the notes after them."], "sort": "transfer of its hydrogen to the fragment's acac", "lengths_at_its_top_Å": {"H–H, parting": 1.12, "H–O, forming": 1.25, "Ru–H, forming": 1.67}, "barrier_eV": {"r²SCAN+rVV10": 0.87, "rev-vdW-DF2": 0.82, "optB88-vdW": 0.88, "HSE06-D3(BJ)": 0.85, "ωB97M-V": 0.98, "spread": "0.16 eV (18%)"}, "top_eV": {"r²SCAN+rVV10": 0.47, "rev-vdW-DF2": 0.44, "optB88-vdW": 0.4, "HSE06-D3(BJ)": 0.23, "ωB97M-V": 0.48, "spread": "0.25 eV (53%)"}, "reaction_energy_with_the_by_product_in_the_gas_eV": {"r²SCAN+rVV10": 0.74, "rev-vdW-DF2": 0.67, "optB88-vdW": 0.89, "HSE06-D3(BJ)": 0.42, "ωB97M-V": 0.73, "spread": "0.47 eV (64%)"}, "desorption_barrier_of_the_by_product_eV": {"r²SCAN+rVV10": 1.38, "rev-vdW-DF2": 1.3, "optB88-vdW": 1.55, "HSE06-D3(BJ)": 1.33, "ωB97M-V": 1.43, "spread": "0.25 eV (18%)"}, "vibrations": "calculated", "log10_prefactor_per_second_at_250_C": 12.9, "notes_on_the_results": {"doubts": ["An approximate top stands in for its transition state, so its rate is rough."]}}, "log10_rate_of_the_fastest_reaction_per_site_per_second": {"r²SCAN+rVV10": [-2.6, -1.4, -0.6], "rev-vdW-DF2": [-2.2, -1.1, -0.4], "optB88-vdW": [-2.2, -0.8, 0.0], "HSE06-D3(BJ)": [0.3, 0.9, 1.3], "ωB97M-V": [-2.6, -1.5, -0.7], "spread": [2.9, 2.4, 2.0]}, "notes_on_the_results": {"doubts": ["The face has rearranged under the bound molecule, in that 1 of its Ru–O bonds parted. The binding includes that, and no barrier to it was searched for.", "D3's coefficients for Ru switch near these structures, by a step of about 0.09 eV for each such atom, so HSE06-D3(BJ)'s values are less sure."]}}}, "comparison": {"about": "These are calculated steps on ideal slabs, and no forecast of whether or where a film grows, even where the methods agree. A rule that we built on such steps called 22 of 50 published cases of selective deposition rightly (44%), where always saying “no selectivity” gets 25. What follows comes from the same states as the rates above. The precursor's uptake is how often an empty site gains it for at least a second. Where the bound molecule stays that long, every collision is assumed to count, less any that a calculated saddle before that state turns back. Otherwise it's the collisions times the chance of its likeliest reaction that leaves its central atom there. It has a range where a product can fall back or carry that atom off, or where the whole molecule, if it ignored its neighbours, would fill most sites but leaves within a second, as the further step that uses that state up takes a second or no time. Where r²SCAN+rVV10 has a by-product leave within that second, its calculated exit is the further step, and gives no range.", "log10_of_the_precursor's_uptake_on_TaN(100)_over_that_on_SiO₂": {"r²SCAN+rVV10": [5.9, 6.3, 6.6], "rev-vdW-DF2": [6.8, 7.0, 7.2], "optB88-vdW": ["0.0 to 3.0", 3.4, 4.1], "spread": [6.8, 3.6, 3.1]}, "at_250_C": "By r²SCAN+rVV10, on TaN(100) the precursor binds by 4.8 eV and stays, and is assumed to be taken up at every collision, which is an upper limit, as any barrier on its way in is left out. On TaN(100) its bound state already has a bond far longer than in the gas, and so is partly reacted. On SiO₂ the precursor is taken up by reacting (O–H* + Ru(acac)₂(CO)₂ → O–Ru(acac)(CO)₂* + Hacac), at very roughly 10^-2 s⁻¹. On SiO₂ the top is approximate, so the rate is rough. On SiO₂ part of that reaction's way has no calculated top, so the rate may be too high. Its calculated uptake is at least tenfold faster on TaN(100) by all 3 methods. It's over 1 s⁻¹ on both by optB88-vdW."}, "run_times": {"about": "Measured hours of all the calculations that this pair draws on, most of which other records share. A card is a GPU.", "programs": ["dft", "dft", "PET-MAD-S 1.6.0", "dft-python", "simple-dftd3 1.7"], "r²SCAN+rVV10": {"core_hours": 3430.55, "card_hours": 0.21}, "rev-vdW-DF2": {"core_hours": 134.41}, "optB88-vdW": {"core_hours": 140.39}, "HSE06-D3(BJ)": {"core_hours": 41.48}, "ωB97M-V": {"core_hours": 306.6, "card_hours": 0.01}, "searches, and other runs": {"core_hours": 1046.48, "card_hours": 0.14}}}